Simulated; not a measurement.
{"formula": "Ca3Sn2S7", "space_group": "P6_3", "property": "Bader charges", "method": {"name": "r²SCAN+rVV10, with Bader's analysis of the density", "program": "our DFT code", "known_error": "In our tests on over 100 crystals, our DFT code's and VASP's mean charges of an element differed by 0.01 e in the median, and by about 0.3 e at most, in perchlorates, where our DFT code's match a calculation with all the electrons."}, "notes": ["Sites are numbered by element in the order of the structure's list, and are given only where an element's atoms differ by 0.05 e or more.", "A Bader charge is not an oxidation state: in a salt it's usually smaller, and in an alloy it also counts how the atoms share the space.", "Our own script averages the atoms' charges, and gives any maximum of the density on a bond between two like atoms of a non-metal or metalloid to those atoms.", "The values leave out spin–orbit coupling.", "The remaining notes are on the crystal's structure and ground state.", "The gap in r²SCAN+rVV10 is typically 20 to 30% too narrow, by our tests."], "values": {"mean_charges_e": {"Ca": 1.55, "Sn": 1.66, "S": -1.14}, "charges_of_unlike_sites_e": {"Sn1": 1.71, "Sn2": 1.61, "S1": -1.16, "S2": -1.1, "S3": -1.17}, "mean_basin_volumes_Å3": {"Ca": 13.7, "Sn": 16.6, "S": 33.6}}, "structure": {"cell": {"a": 10.52, "c": 6.448}, "sites": [["Ca", "6c", 0.1237, 0.4113, 0], ["Sn", "2a", 0, 0, 0.0167], ["Sn", "2b", "1/3", "2/3", 0.5844], ["S", "2b", "1/3", "2/3", 0.2179], ["S", "6c", 0.057, 0.8449, 0.2652], ["S", "6c", 0.1099, 0.6243, 0.7484]], "relaxed_in": "r²SCAN+rVV10", "starting_structure": "a calculated one from the Open Quantum Materials Database"}, "ground_state": {"method": "r²SCAN+rVV10", "program": "our DFT code", "energy_above_hull_meV_per_atom": 58, "magnetic_order": "none"}, "run_times": {"this_property": ["Our DFT code, r²SCAN+rVV10 single point with Bader charges (24 atoms, 96 k-points): 22 s on 16 vCPUs (AMD EPYC)."]}}